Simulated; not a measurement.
{"formula": "Y2Cu2P3", "space_group": "C2/m", "property": "optical response and colour of a metal", "method": {"name": "r²SCAN", "program": "dft", "known_error": "In our tests on 21 metals, its reflectance near 633 nm missed the measured one by 4 percentage points in the median, but by 19 to 28 in copper, TiN and AuAl₂, and in an earlier test by 38 in VN."}, "notes": ["The spectrum is that of independent particles, without local fields or spin–orbit coupling. The free electrons' damping isn't calculated, but taken as 0.1 eV. The transitions between bands are smeared by 0.1 eV, and their lifetimes, which would smooth peaks and dips, are left out.", "A reflectance is a flat surface's at normal incidence, and the colour is that of its mirror reflection in daylight. They and ε are means over polarisations. The film is free-standing and has that mean ε, and the sunlight is AM1.5G. The sphere is far smaller than the wavelength, and a value for a range is a mean over photon energy.", "r²SCAN puts the filled d bands of Cu too high, so any transitions from them begin too low, in a true metal by some tenths of an eV."], "caution": "The crystal's structure or ground state is in some doubt; see the notes after the results.", "structure": {"cell": {"a": 14.499, "b": 3.943, "c": 10.877, "beta": 126.15}, "sites": [["Y", "4i", 0.1071, 0, 0.4422], ["Y", "4i", 0.2375, 0, 0.8422], ["Cu", "4i", 0.0858, 0, 0.1511], ["Cu", "4i", 0.4529, 0, 0.1816], ["P", "4i", 0.1133, 0, 0.9619], ["P", "4i", 0.3414, 0, 0.6927], ["P", "4i", 0.4242, 0, 0.3767]], "relaxed_in": "r²SCAN", "starting_structure": "a calculated one from the Alexandria database"}, "values": {"unscreened_plasma_energy_of_free_electrons_eV": null, "polarisation_of_plasmon_and_onset": "none, as they are those of the mean ε", "lowest_plasmon_eV": null, "interband_onset_eV": null, "reflectance_percent": {"450 nm": 42, "550 nm": 46, "633 nm": 45, "650 nm": 45}, "permittivity_at_633_nm": {"ε1": 12, "ε2": 17}, "interband_ε2": {"0.5 eV": 7.7, "0.75 eV": 11, "1 eV": 15, "1.25 eV": 15, "1.5 eV": 13, "2 eV": 17, "3 eV": 12, "5 eV": 9.3}, "colour_CIELAB": {"L*": 73, "a*": -1, "b*": 4, "C*": 4}, "sunlight_absorbed_by_an_opaque_piece_percent": 56, "daylight_through_a_10_nm_film_percent": 27, "width_of_hyperbolic_range_eV": 0.0, "absorption_of_a_small_sphere_in_water_um2_per_um3": {"400 to 700 nm": 12, "700 to 1350 nm": 3.6}, "mean_interband_ε2_from_800_to_2500_nm": 13}, "ground_state": {"method": "r²SCAN", "program": "dft", "energy_above_hull_meV_per_atom": 35, "magnetic_order": "none"}, "notes_on_the_results": {"notes": ["In this method it is a semimetal, whose few free carriers depend on how the Fermi level is smeared. Their plasma energy comes out about 0.9 eV (1.1 along b, 0.7 nearly perpendicular to the ab plane and 0.7 at 5° from a), which is too rough to count as a value, and the plasmon gets none either.", "Up to 8 eV, the mean ε₂ of the transitions between bands has local peaks of 17 at 1.1 eV and 17 at 2.1 eV. It is already over 1 at 0.3 eV, the lowest energy that is looked at, so no onset is given.", "At 633 nm, depending on the polarisation, the reflectance runs from 43 to 49%, a contrast of 5 points by the unrounded values.", "The absorption of a small sphere of it in water has no strong, clear peak between 0.5 and 5 eV, but rises to 47 μm² per μm³ by 5 eV. The sphere's plasmon needs ε₁ near −3.5 and a small ε₂.", "From 5.44 eV to 7.08 eV, ε₁ is negative for one polarisation and positive for another, and that is the widest of several such stretches. But to count as hyperbolic it has to be larger in size than ε₂ in both, and no such range is 0.05 eV wide. Within that stretch it comes nearest at 5.75 eV, where ε is −0.77 + 8.5i at 14° from c and 0.68 + 7.7i along b.", "The remaining notes are on the crystal's structure and ground state.", "The ground state's bands, in r²SCAN, touch or overlap only slightly, and that functional can close a real gap."]}, "run_times": {"this_property": ["r²SCAN single point with independent-particle optics (14 atoms, 240 k-points, 170 bands, k·p interpolation between the k-points): 51 s on 16 vCPUs (AMD EPYC)."]}}